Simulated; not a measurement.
{"series": "Single H atoms in oxygen vacancies in amorphous In–Sc oxide (In:Sc = 5:1)", "what_changes": "the site, named by the metals about the O that was taken out", "about": "These values are gathered from the members' own records, and the series may have further members that aren't given here. A pair of members is compared in the methods that have both. The methods disagree on it if two put it in opposite orders, each by more than any stated margin, and it's otherwise too close to tell if one is within that margin. Signs are counted likewise. A percentage is null where the mean size is within the margin. Agreement between methods doesn't show that they're right.", "quantities": [{"quantity": "the level (+1/−1) from the conduction edge, in eV", "methods_and_checks": ["Plane-wave PAW DFT, in periodic amorphous cells of 52 to 72 metal atoms that a learned potential quenched and r²SCAN relaxed. r²SCAN found the structures, and the hybrids are single points there. DD-PBE0 has 1/ε∞ of exact exchange, and HISS is a double range-separated hybrid. \"HSE06, relaxed\" is no single point, but has each structure converged again in HSE06. At each charge DFT relaxed starting structures about the site, and for a full shell that stayed there a learned potential proposed more. The lowest form at the site was taken, which needn't be the lowest in the cell. Where hops were searched, it then settled, step by step, into any lower minimum that it reaches with its electrons kept, either over less than 0.2 eV or, if that minimum is no hop away, by a way no higher than its lowest hop. Values are for the settled form unless they say otherwise. Only forms with the H on metal were searched, and a hydroxyl beside trapped electrons may lie lower, as one did by 1.1 eV in r²SCAN in a cell of amorphous SnO₂. Further electrons count as the defect's if a metal within 4.2 Å of the H has a good share of them, so their trap may be a new bond beside it. Some starts at −1 moved metals, an O or the H by 1 to 3 Å to make room for one, and how fast such a form arises is unknown. The learned potential followed up only the first round of those starts, and only where that gave a new or lower form. A formation energy has the Fermi level at the conduction edge, counts O from ½O₂ and H from ½H₂ at rest, and has Kumagai and Oba's correction for a charge's images. A level (q/q′) is the Fermi level at which those charges tie. Levels are counted from the same method's conduction edge in the perfect cell, with its atoms at rest, so a negative one is in the gap and a positive one in the band. A site that has no such form, as one that traps nothing, has no value. A random sample of defects was repeated, across some tens of amorphous oxides of In or Sn with various other cations. From each method's conduction edge, 136 levels lay on average 0.53 eV higher in r²SCAN than in the RPA with G₀W₀'s edge, and 0.38 higher in HSE06 (20 and 14% of G₀W₀'s gap). DD-PBE0's and HISS's differed from the RPA's by 2 and 4% of it (root mean squares), though their gaps are 19 and 23% wider. None of those was a one-electron level, or that of a hydroxyl's own search. Shallow forms may ionise in a larger cell. Nothing that this method gives for defects in this film has been checked against measurements. Against six measured amorphous oxides with Sn or Mg, HSE06's gaps were on average 31% too narrow, and HISS's and DD-PBE0's 12 and 15% off (root mean squares). What follows is of the same method in oxides of In, Ga and Zn alone. We found no measured thermodynamic level or formation energy of this defect in an amorphous film, so those and their trends with composition are unchecked. In crystalline ZnO, r²SCAN makes H on an O site a shallow donor, as is observed. Five of hydrogen's harmonic wavenumbers in crystalline ZnO and In₂O₃ were 5.3% from measured ones in r²SCAN (root mean square, with the stretches' anharmonicity taken out), which just misses our bar of 5%. This defect's two were 8% low and 5% high. HSE06's gap of amorphous InGaZnO₄ is 21% under measured ones, and DD-PBE0's and HISS's are 8 to 9% over."], "members": [{"member": "cell 1, site 101 (In4)", "r²SCAN": 0.54, "HSE06": 0.51, "DD-PBE0": 0.21, "HISS": 0.33, "HSE06, relaxed": 0.47}, {"member": "cell 2, site 112 (In3Sc)", "r²SCAN": 1.04, "HSE06": 0.86, "DD-PBE0": 0.57, "HISS": 0.6, "HSE06, relaxed": 0.83}, {"member": "cell 3, site 87 (In4)", "r²SCAN": 1.23, "HSE06": 1.11, "DD-PBE0": 0.81, "HISS": 0.88, "HSE06, relaxed": 1.07}, {"member": "cell 4, site 125 (In3Sc)", "note": "Its trapped form is shallow in r²SCAN.", "r²SCAN": 1.07, "HSE06": 0.88, "DD-PBE0": 0.58, "HISS": 0.61, "HSE06, relaxed": 0.84}, {"member": "cell 5, site 82 (In2Sc2)", "note": "Its trapped form is shallow in r²SCAN.", "r²SCAN": 1.21, "HSE06": 1.11, "DD-PBE0": 0.81, "HISS": 0.92, "HSE06, relaxed": 1.04}, {"member": "cell 6, site 117 (In3Sc)", "note": "Its trapped form is shallow in r²SCAN.", "r²SCAN": 1.05, "HSE06": 0.92, "DD-PBE0": 0.64, "HISS": 0.73, "HSE06, relaxed": 0.87}], "agreement": {"margin": 0.05, "all methods": {"on_each_member's_sign": {"agree": 6, "disagree": 0}, "on_each_pair's_order": {"agree": 11, "disagree": 0, "too_close_to_tell": 4}}, "HSE06 against r²SCAN": {"on_each_member's_sign": {"agree": 6, "disagree": 0}, "on_each_pair's_order": {"agree": 11, "disagree": 0, "too_close_to_tell": 4}, "mean_difference": -0.125, "mean_absolute_difference_as_percent_of_the_mean_size": 12.2, "mean_absolute_difference_in_changes_between_members_as_percent_of_their_mean_size": 26.4}, "DD-PBE0 against r²SCAN": {"on_each_member's_sign": {"agree": 6, "disagree": 0}, "on_each_pair's_order": {"agree": 11, "disagree": 0, "too_close_to_tell": 4}, "mean_difference": -0.42, "mean_absolute_difference_as_percent_of_the_mean_size": 41.0, "mean_absolute_difference_in_changes_between_members_as_percent_of_their_mean_size": 25.6}, "HISS against r²SCAN": {"on_each_member's_sign": {"agree": 6, "disagree": 0}, "on_each_pair's_order": {"agree": 11, "disagree": 0, "too_close_to_tell": 4}, "mean_difference": -0.345, "mean_absolute_difference_as_percent_of_the_mean_size": 33.7, "mean_absolute_difference_in_changes_between_members_as_percent_of_their_mean_size": 43.5}, "HSE06, relaxed against r²SCAN": {"on_each_member's_sign": {"agree": 6, "disagree": 0}, "on_each_pair's_order": {"agree": 11, "disagree": 0, "too_close_to_tell": 4}, "mean_difference": -0.17, "mean_absolute_difference_as_percent_of_the_mean_size": 16.6, "mean_absolute_difference_in_changes_between_members_as_percent_of_their_mean_size": 24.1}}}, {"quantity": "the level (+1/−1) from the conduction edge once each charge has made the most downhill of its lowest few hops, if any, in eV", "methods_and_checks": ["Plane-wave PAW DFT, in periodic amorphous cells of 52 to 72 metal atoms that a learned potential quenched and r²SCAN relaxed. r²SCAN found the structures, and the hybrids are single points there. DD-PBE0 has 1/ε∞ of exact exchange, and HISS is a double range-separated hybrid. \"HSE06, relaxed\" is no single point, but has each structure converged again in HSE06. At each charge DFT relaxed starting structures about the site, and for a full shell that stayed there a learned potential proposed more. The lowest form at the site was taken, which needn't be the lowest in the cell. Where hops were searched, it then settled, step by step, into any lower minimum that it reaches with its electrons kept, either over less than 0.2 eV or, if that minimum is no hop away, by a way no higher than its lowest hop. Values are for the settled form unless they say otherwise. Only forms with the H on metal were searched, and a hydroxyl beside trapped electrons may lie lower, as one did by 1.1 eV in r²SCAN in a cell of amorphous SnO₂. Further electrons count as the defect's if a metal within 4.2 Å of the H has a good share of them, so their trap may be a new bond beside it. Some starts at −1 moved metals, an O or the H by 1 to 3 Å to make room for one, and how fast such a form arises is unknown. The learned potential followed up only the first round of those starts, and only where that gave a new or lower form. A formation energy has the Fermi level at the conduction edge, counts O from ½O₂ and H from ½H₂ at rest, and has Kumagai and Oba's correction for a charge's images. A level (q/q′) is the Fermi level at which those charges tie. Levels are counted from the same method's conduction edge in the perfect cell, with its atoms at rest, so a negative one is in the gap and a positive one in the band. A site that has no such form, as one that traps nothing, has no value. A random sample of defects was repeated, across some tens of amorphous oxides of In or Sn with various other cations. From each method's conduction edge, 136 levels lay on average 0.53 eV higher in r²SCAN than in the RPA with G₀W₀'s edge, and 0.38 higher in HSE06 (20 and 14% of G₀W₀'s gap). DD-PBE0's and HISS's differed from the RPA's by 2 and 4% of it (root mean squares), though their gaps are 19 and 23% wider. None of those was a one-electron level, or that of a hydroxyl's own search. Shallow forms may ionise in a larger cell. Nothing that this method gives for defects in this film has been checked against measurements. Against six measured amorphous oxides with Sn or Mg, HSE06's gaps were on average 31% too narrow, and HISS's and DD-PBE0's 12 and 15% off (root mean squares). What follows is of the same method in oxides of In, Ga and Zn alone. We found no measured thermodynamic level or formation energy of this defect in an amorphous film, so those and their trends with composition are unchecked. In crystalline ZnO, r²SCAN makes H on an O site a shallow donor, as is observed. Five of hydrogen's harmonic wavenumbers in crystalline ZnO and In₂O₃ were 5.3% from measured ones in r²SCAN (root mean square, with the stretches' anharmonicity taken out), which just misses our bar of 5%. This defect's two were 8% low and 5% high. HSE06's gap of amorphous InGaZnO₄ is 21% under measured ones, and DD-PBE0's and HISS's are 8 to 9% over."], "members": [{"member": "cell 1, site 101 (In4)", "r²SCAN": 1.01, "HSE06": 0.99, "DD-PBE0": 0.69, "HISS": 0.74, "HSE06, relaxed": 0.95}, {"member": "cell 2, site 112 (In3Sc)", "r²SCAN": 1.04, "HSE06": 0.86, "DD-PBE0": 0.57, "HISS": 0.6, "HSE06, relaxed": 0.83}, {"member": "cell 3, site 87 (In4)", "r²SCAN": 1.23, "HSE06": 1.11, "DD-PBE0": 0.81, "HISS": 0.88, "HSE06, relaxed": 1.07}, {"member": "cell 4, site 125 (In3Sc)", "note": "Its trapped form is shallow in r²SCAN.", "r²SCAN": 1.07, "HSE06": 0.88, "DD-PBE0": 0.58, "HISS": 0.61, "HSE06, relaxed": 0.84}, {"member": "cell 5, site 82 (In2Sc2)", "note": "Its trapped form is shallow in r²SCAN.", "r²SCAN": 1.34, "HSE06": 1.25, "DD-PBE0": 0.95, "HISS": 1.06, "HSE06, relaxed": 1.2}, {"member": "cell 6, site 117 (In3Sc)", "note": "Its trapped form is shallow in r²SCAN.", "r²SCAN": 1.05, "HSE06": 0.92, "DD-PBE0": 0.64, "HISS": 0.73, "HSE06, relaxed": 0.87}], "agreement": {"margin": 0.05, "all methods": {"on_each_member's_sign": {"agree": 6, "disagree": 0}, "on_each_pair's_order": {"agree": 9, "disagree": 1, "too_close_to_tell": 5}}, "HSE06 against r²SCAN": {"on_each_member's_sign": {"agree": 6, "disagree": 0}, "on_each_pair's_order": {"agree": 9, "disagree": 1, "too_close_to_tell": 5}, "mean_difference": -0.122, "mean_absolute_difference_as_percent_of_the_mean_size": 10.8, "mean_absolute_difference_in_changes_between_members_as_percent_of_their_mean_size": 50.4}, "DD-PBE0 against r²SCAN": {"on_each_member's_sign": {"agree": 6, "disagree": 0}, "on_each_pair's_order": {"agree": 9, "disagree": 1, "too_close_to_tell": 5}, "mean_difference": -0.417, "mean_absolute_difference_as_percent_of_the_mean_size": 37.1, "mean_absolute_difference_in_changes_between_members_as_percent_of_their_mean_size": 49.1}, "HISS against r²SCAN": {"on_each_member's_sign": {"agree": 6, "disagree": 0}, "on_each_pair's_order": {"agree": 9, "disagree": 1, "too_close_to_tell": 5}, "mean_difference": -0.353, "mean_absolute_difference_as_percent_of_the_mean_size": 31.5, "mean_absolute_difference_in_changes_between_members_as_percent_of_their_mean_size": 65.2}, "HSE06, relaxed against r²SCAN": {"on_each_member's_sign": {"agree": 6, "disagree": 0}, "on_each_pair's_order": {"agree": 9, "disagree": 1, "too_close_to_tell": 5}, "mean_difference": -0.163, "mean_absolute_difference_as_percent_of_the_mean_size": 14.5, "mean_absolute_difference_in_changes_between_members_as_percent_of_their_mean_size": 48.2}}}, {"quantity": "the formation energy at charge +1, in eV", "methods_and_checks": ["Plane-wave PAW DFT, in periodic amorphous cells of 52 to 72 metal atoms that a learned potential quenched and r²SCAN relaxed. r²SCAN found the structures, and the hybrids are single points there. DD-PBE0 has 1/ε∞ of exact exchange, and HISS is a double range-separated hybrid. \"HSE06, relaxed\" is no single point, but has each structure converged again in HSE06. At each charge DFT relaxed starting structures about the site, and for a full shell that stayed there a learned potential proposed more. The lowest form at the site was taken, which needn't be the lowest in the cell. Where hops were searched, it then settled, step by step, into any lower minimum that it reaches with its electrons kept, either over less than 0.2 eV or, if that minimum is no hop away, by a way no higher than its lowest hop. Values are for the settled form unless they say otherwise. Only forms with the H on metal were searched, and a hydroxyl beside trapped electrons may lie lower, as one did by 1.1 eV in r²SCAN in a cell of amorphous SnO₂. Further electrons count as the defect's if a metal within 4.2 Å of the H has a good share of them, so their trap may be a new bond beside it. Some starts at −1 moved metals, an O or the H by 1 to 3 Å to make room for one, and how fast such a form arises is unknown. The learned potential followed up only the first round of those starts, and only where that gave a new or lower form. A formation energy has the Fermi level at the conduction edge, counts O from ½O₂ and H from ½H₂ at rest, and has Kumagai and Oba's correction for a charge's images. A level (q/q′) is the Fermi level at which those charges tie. Levels are counted from the same method's conduction edge in the perfect cell, with its atoms at rest, so a negative one is in the gap and a positive one in the band. A site that has no such form, as one that traps nothing, has no value. A random sample of defects was repeated, across some tens of amorphous oxides of In or Sn with various other cations. From each method's conduction edge, 136 levels lay on average 0.53 eV higher in r²SCAN than in the RPA with G₀W₀'s edge, and 0.38 higher in HSE06 (20 and 14% of G₀W₀'s gap). DD-PBE0's and HISS's differed from the RPA's by 2 and 4% of it (root mean squares), though their gaps are 19 and 23% wider. None of those was a one-electron level, or that of a hydroxyl's own search. Shallow forms may ionise in a larger cell. Nothing that this method gives for defects in this film has been checked against measurements. Against six measured amorphous oxides with Sn or Mg, HSE06's gaps were on average 31% too narrow, and HISS's and DD-PBE0's 12 and 15% off (root mean squares). What follows is of the same method in oxides of In, Ga and Zn alone. We found no measured thermodynamic level or formation energy of this defect in an amorphous film, so those and their trends with composition are unchecked. In crystalline ZnO, r²SCAN makes H on an O site a shallow donor, as is observed. Five of hydrogen's harmonic wavenumbers in crystalline ZnO and In₂O₃ were 5.3% from measured ones in r²SCAN (root mean square, with the stretches' anharmonicity taken out), which just misses our bar of 5%. This defect's two were 8% low and 5% high. HSE06's gap of amorphous InGaZnO₄ is 21% under measured ones, and DD-PBE0's and HISS's are 8 to 9% over."], "members": [{"member": "cell 1, site 101 (In4)", "r²SCAN": 3.11, "HSE06": 2.88, "DD-PBE0": 3.19, "HISS": 3.3, "HSE06, relaxed": 2.9}, {"member": "cell 2, site 112 (In3Sc)", "r²SCAN": 3.36, "HSE06": 3.24, "DD-PBE0": 3.55, "HISS": 3.78, "HSE06, relaxed": 3.26}, {"member": "cell 3, site 87 (In4)", "r²SCAN": 2.88, "HSE06": 2.75, "DD-PBE0": 3.06, "HISS": 3.31, "HSE06, relaxed": 2.79}, {"member": "cell 4, site 125 (In3Sc)", "r²SCAN": 3.18, "HSE06": 3.16, "DD-PBE0": 3.46, "HISS": 3.78, "HSE06, relaxed": 3.19}, {"member": "cell 5, site 82 (In2Sc2)", "r²SCAN": 3.13, "HSE06": 3.12, "DD-PBE0": 3.42, "HISS": 3.72, "HSE06, relaxed": 3.15}, {"member": "cell 6, site 117 (In3Sc)", "r²SCAN": 3.38, "HSE06": 3.4, "DD-PBE0": 3.7, "HISS": 4.12, "HSE06, relaxed": 3.43}], "agreement": {"margin": 0.05, "all methods": {"on_each_member's_sign": {"agree": 6, "disagree": 0}, "on_each_pair's_order": {"agree": 10, "disagree": 0, "too_close_to_tell": 5}}, "HSE06 against r²SCAN": {"on_each_member's_sign": {"agree": 6, "disagree": 0}, "on_each_pair's_order": {"agree": 12, "disagree": 0, "too_close_to_tell": 3}, "mean_difference": -0.0817, "mean_absolute_difference_as_percent_of_the_mean_size": 2.8, "mean_absolute_difference_in_changes_between_members_as_percent_of_their_mean_size": 51.8}, "DD-PBE0 against r²SCAN": {"on_each_member's_sign": {"agree": 6, "disagree": 0}, "on_each_pair's_order": {"agree": 12, "disagree": 0, "too_close_to_tell": 3}, "mean_difference": 0.223, "mean_absolute_difference_as_percent_of_the_mean_size": 7.0, "mean_absolute_difference_in_changes_between_members_as_percent_of_their_mean_size": 49.1}, "HISS against r²SCAN": {"on_each_member's_sign": {"agree": 6, "disagree": 0}, "on_each_pair's_order": {"agree": 10, "disagree": 0, "too_close_to_tell": 5}, "mean_difference": 0.495, "mean_absolute_difference_as_percent_of_the_mean_size": 15.6, "mean_absolute_difference_in_changes_between_members_as_percent_of_their_mean_size": 104.5}, "HSE06, relaxed against r²SCAN": {"on_each_member's_sign": {"agree": 6, "disagree": 0}, "on_each_pair's_order": {"agree": 12, "disagree": 0, "too_close_to_tell": 3}, "mean_difference": -0.0533, "mean_absolute_difference_as_percent_of_the_mean_size": 2.5, "mean_absolute_difference_in_changes_between_members_as_percent_of_their_mean_size": 53.3}}}, {"quantity": "the formation energy at charge −1, in eV", "methods_and_checks": ["Plane-wave PAW DFT, in periodic amorphous cells of 52 to 72 metal atoms that a learned potential quenched and r²SCAN relaxed. r²SCAN found the structures, and the hybrids are single points there. DD-PBE0 has 1/ε∞ of exact exchange, and HISS is a double range-separated hybrid. \"HSE06, relaxed\" is no single point, but has each structure converged again in HSE06. At each charge DFT relaxed starting structures about the site, and for a full shell that stayed there a learned potential proposed more. The lowest form at the site was taken, which needn't be the lowest in the cell. Where hops were searched, it then settled, step by step, into any lower minimum that it reaches with its electrons kept, either over less than 0.2 eV or, if that minimum is no hop away, by a way no higher than its lowest hop. Values are for the settled form unless they say otherwise. Only forms with the H on metal were searched, and a hydroxyl beside trapped electrons may lie lower, as one did by 1.1 eV in r²SCAN in a cell of amorphous SnO₂. Further electrons count as the defect's if a metal within 4.2 Å of the H has a good share of them, so their trap may be a new bond beside it. Some starts at −1 moved metals, an O or the H by 1 to 3 Å to make room for one, and how fast such a form arises is unknown. The learned potential followed up only the first round of those starts, and only where that gave a new or lower form. A formation energy has the Fermi level at the conduction edge, counts O from ½O₂ and H from ½H₂ at rest, and has Kumagai and Oba's correction for a charge's images. A level (q/q′) is the Fermi level at which those charges tie. Levels are counted from the same method's conduction edge in the perfect cell, with its atoms at rest, so a negative one is in the gap and a positive one in the band. A site that has no such form, as one that traps nothing, has no value. A random sample of defects was repeated, across some tens of amorphous oxides of In or Sn with various other cations. From each method's conduction edge, 136 levels lay on average 0.53 eV higher in r²SCAN than in the RPA with G₀W₀'s edge, and 0.38 higher in HSE06 (20 and 14% of G₀W₀'s gap). DD-PBE0's and HISS's differed from the RPA's by 2 and 4% of it (root mean squares), though their gaps are 19 and 23% wider. None of those was a one-electron level, or that of a hydroxyl's own search. Shallow forms may ionise in a larger cell. Nothing that this method gives for defects in this film has been checked against measurements. Against six measured amorphous oxides with Sn or Mg, HSE06's gaps were on average 31% too narrow, and HISS's and DD-PBE0's 12 and 15% off (root mean squares). What follows is of the same method in oxides of In, Ga and Zn alone. We found no measured thermodynamic level or formation energy of this defect in an amorphous film, so those and their trends with composition are unchecked. In crystalline ZnO, r²SCAN makes H on an O site a shallow donor, as is observed. Five of hydrogen's harmonic wavenumbers in crystalline ZnO and In₂O₃ were 5.3% from measured ones in r²SCAN (root mean square, with the stretches' anharmonicity taken out), which just misses our bar of 5%. This defect's two were 8% low and 5% high. HSE06's gap of amorphous InGaZnO₄ is 21% under measured ones, and DD-PBE0's and HISS's are 8 to 9% over."], "members": [{"member": "cell 1, site 101 (In4)", "r²SCAN": 4.2, "HSE06": 3.9, "DD-PBE0": 3.6, "HISS": 3.97, "HSE06, relaxed": 3.84}, {"member": "cell 2, site 112 (In3Sc)", "r²SCAN": 5.45, "HSE06": 4.97, "DD-PBE0": 4.68, "HISS": 4.98, "HSE06, relaxed": 4.92}, {"member": "cell 3, site 87 (In4)", "r²SCAN": 5.34, "HSE06": 4.98, "DD-PBE0": 4.68, "HISS": 5.08, "HSE06, relaxed": 4.92}, {"member": "cell 4, site 125 (In3Sc)", "note": "Its trapped form is shallow in r²SCAN.", "r²SCAN": 5.32, "HSE06": 4.91, "DD-PBE0": 4.63, "HISS": 5.0, "HSE06, relaxed": 4.87}, {"member": "cell 5, site 82 (In2Sc2)", "note": "Its trapped form is shallow in r²SCAN.", "r²SCAN": 5.55, "HSE06": 5.34, "DD-PBE0": 5.05, "HISS": 5.57, "HSE06, relaxed": 5.23}, {"member": "cell 6, site 117 (In3Sc)", "note": "Its trapped form is shallow in r²SCAN.", "r²SCAN": 5.49, "HSE06": 5.25, "DD-PBE0": 4.98, "HISS": 5.58, "HSE06, relaxed": 5.17}], "agreement": {"margin": 0.05, "all methods": {"on_each_member's_sign": {"agree": 6, "disagree": 0}, "on_each_pair's_order": {"agree": 10, "disagree": 1, "too_close_to_tell": 4}}, "HSE06 against r²SCAN": {"on_each_member's_sign": {"agree": 6, "disagree": 0}, "on_each_pair's_order": {"agree": 12, "disagree": 0, "too_close_to_tell": 3}, "mean_difference": -0.333, "mean_absolute_difference_as_percent_of_the_mean_size": 6.4, "mean_absolute_difference_in_changes_between_members_as_percent_of_their_mean_size": 26.1}, "DD-PBE0 against r²SCAN": {"on_each_member's_sign": {"agree": 6, "disagree": 0}, "on_each_pair's_order": {"agree": 11, "disagree": 0, "too_close_to_tell": 4}, "mean_difference": -0.622, "mean_absolute_difference_as_percent_of_the_mean_size": 11.9, "mean_absolute_difference_in_changes_between_members_as_percent_of_their_mean_size": 26.5}, "HISS against r²SCAN": {"on_each_member's_sign": {"agree": 6, "disagree": 0}, "on_each_pair's_order": {"agree": 10, "disagree": 1, "too_close_to_tell": 4}, "mean_difference": -0.195, "mean_absolute_difference_as_percent_of_the_mean_size": 4.4, "mean_absolute_difference_in_changes_between_members_as_percent_of_their_mean_size": 52.2}, "HSE06, relaxed against r²SCAN": {"on_each_member's_sign": {"agree": 6, "disagree": 0}, "on_each_pair's_order": {"agree": 11, "disagree": 0, "too_close_to_tell": 4}, "mean_difference": -0.4, "mean_absolute_difference_as_percent_of_the_mean_size": 7.7, "mean_absolute_difference_in_changes_between_members_as_percent_of_their_mean_size": 20.4}}}, {"quantity": "the barrier of the lowest hop found at charge +1 (from H on metal to a hydroxyl), in eV", "methods_and_checks": ["Plane-wave PAW DFT, in periodic amorphous cells of 52 to 72 metal atoms that a learned potential quenched and r²SCAN relaxed. r²SCAN found the structures, and the hybrids are single points there. DD-PBE0 has 1/ε∞ of exact exchange, and HISS is a double range-separated hybrid. \"HSE06, relaxed\" is no single point, but has each structure converged again in HSE06. At each charge DFT relaxed starting structures about the site, and for a full shell that stayed there a learned potential proposed more. The lowest form at the site was taken, which needn't be the lowest in the cell. Where hops were searched, it then settled, step by step, into any lower minimum that it reaches with its electrons kept, either over less than 0.2 eV or, if that minimum is no hop away, by a way no higher than its lowest hop. Values are for the settled form unless they say otherwise. Only forms with the H on metal were searched, and a hydroxyl beside trapped electrons may lie lower, as one did by 1.1 eV in r²SCAN in a cell of amorphous SnO₂. Further electrons count as the defect's if a metal within 4.2 Å of the H has a good share of them, so their trap may be a new bond beside it. Some starts at −1 moved metals, an O or the H by 1 to 3 Å to make room for one, and how fast such a form arises is unknown. The learned potential followed up only the first round of those starts, and only where that gave a new or lower form. A hop moves an O or H by over 1.5 Å to another site, or changes what an H is bonded to. It keeps any trapped electrons at every minimum and saddle on its way, and in r²SCAN has a barrier back of at least 0.15 eV. Its barrier is r²SCAN's highest saddle over the start, with no zero-point energy or correction for images. Where it has several, those within 0.1 eV of that one were tested too, and some lower ones, as where its prefactor is large. Its rate adds the waiting time over any of them that lengthens the wait by a quarter or more in some method. An untested one may still be the slowest. A rate is along that one way, and counts no time in any minimum but the start. A hop's end may fall further. A single hop may be undone, so these aren't the activation energies of diffusion. A hop is a site's lowest of its sort in r²SCAN, even where the defect would sooner ionise. A site has no value where none of that sort was converged, and may have none where its search suggests a lower one, so those that have one needn't be typical. Nor has it one in a method in which the hop is shallow, with a filled level at its start or a counted saddle over the conduction edge or within 0.3 eV of it. A random sample of defects was repeated, across some tens of amorphous oxides of In or Sn with various other cations. Against the RPA at the same structures, 227 barriers differed by 14% of their mean in r²SCAN, 8% in HSE06, 7% in DD-PBE0 and 18% in HISS (root mean squares). On average r²SCAN's were 7% lower, and HISS's 7% higher. The following tests are of the same methods in amorphous In–Ga–Zn oxides, and not in this film. Converged again in cells eight times as large, in r²SCAN at the lower cutoff, 61 barriers moved by 0.10 eV (root mean square; 12% of their mean), and most where the defect rearranges the film widely. Nine more had saddles whose filled level lay over r²SCAN's conduction edge or within 0.3 eV of it, and at least four of those ionised. Even with their electrons kept at the defect, the nine fell by 25% on average (17% in HSE06 at those structures), and two by over 75%. Nothing that this method gives for defects in this film has been checked against measurements. Against six measured amorphous oxides with Sn or Mg, HSE06's gaps were on average 31% too narrow, and HISS's and DD-PBE0's 12 and 15% off (root mean squares). What follows is of the same method in oxides of In, Ga and Zn alone. We found no measured barrier or rate that is known to be this defect's, so these values are unchecked. Models of films' anneals and transistors' drift that were built on like calculations have missed their tests against measurements."], "members": [{"member": "cell 2, site 112 (In3Sc)", "r²SCAN": 1.3, "HSE06": 1.25, "DD-PBE0": 1.25, "HISS": 1.34, "HSE06, relaxed": 1.25}, {"member": "cell 3, site 87 (In4)", "note": "In r²SCAN it would probably ionise first.", "r²SCAN": 1.64, "HSE06": 1.65, "DD-PBE0": 1.66, "HISS": 1.8, "HSE06, relaxed": 1.64}, {"member": "cell 6, site 117 (In3Sc)", "r²SCAN": 1.89, "HSE06": 1.81, "DD-PBE0": 1.83, "HISS": 1.97, "HSE06, relaxed": 1.81}], "agreement": {"margin": 0.05, "all methods": {"on_each_member's_sign": {"agree": 3, "disagree": 0}, "on_each_pair's_order": {"agree": 3, "disagree": 0}}, "HSE06 against r²SCAN": {"on_each_member's_sign": {"agree": 3, "disagree": 0}, "on_each_pair's_order": {"agree": 3, "disagree": 0}, "mean_difference": -0.04, "mean_absolute_difference_as_percent_of_the_mean_size": 2.9, "mean_absolute_difference_in_changes_between_members_as_percent_of_their_mean_size": 15.3}, "DD-PBE0 against r²SCAN": {"on_each_member's_sign": {"agree": 3, "disagree": 0}, "on_each_pair's_order": {"agree": 3, "disagree": 0}, "mean_difference": -0.03, "mean_absolute_difference_as_percent_of_the_mean_size": 2.7, "mean_absolute_difference_in_changes_between_members_as_percent_of_their_mean_size": 13.6}, "HISS against r²SCAN": {"on_each_member's_sign": {"agree": 3, "disagree": 0}, "on_each_pair's_order": {"agree": 3, "disagree": 0}, "mean_difference": 0.0933, "mean_absolute_difference_as_percent_of_the_mean_size": 5.8, "mean_absolute_difference_in_changes_between_members_as_percent_of_their_mean_size": 20.3}, "HSE06, relaxed against r²SCAN": {"on_each_member's_sign": {"agree": 3, "disagree": 0}, "on_each_pair's_order": {"agree": 3, "disagree": 0}, "mean_difference": -0.0433, "mean_absolute_difference_as_percent_of_the_mean_size": 2.7, "mean_absolute_difference_in_changes_between_members_as_percent_of_their_mean_size": 13.6}}}, {"quantity": "the energy of filling the same site's vacancy from H₂, from charge 0 to +1, for each H and with electrons at the conduction edge, in eV", "methods_and_checks": ["Plane-wave PAW DFT, in periodic amorphous cells of 52 to 72 metal atoms that a learned potential quenched and r²SCAN relaxed. r²SCAN found the structures, and the hybrids are single points there. DD-PBE0 has 1/ε∞ of exact exchange, and HISS is a double range-separated hybrid. \"HSE06, relaxed\" is no single point, but has each structure converged again in HSE06. At each charge DFT relaxed starting structures about the site, and for a full shell that stayed there a learned potential proposed more. The lowest form at the site was taken, which needn't be the lowest in the cell. Where hops were searched, it then settled, step by step, into any lower minimum that it reaches with its electrons kept, either over less than 0.2 eV or, if that minimum is no hop away, by a way no higher than its lowest hop. Values are for the settled form unless they say otherwise. Only forms with the H on metal were searched, and a hydroxyl beside trapped electrons may lie lower, as one did by 1.1 eV in r²SCAN in a cell of amorphous SnO₂. Further electrons count as the defect's if a metal within 4.2 Å of the H has a good share of them, so their trap may be a new bond beside it. Some starts at −1 moved metals, an O or the H by 1 to 3 Å to make room for one, and how fast such a form arises is unknown. The learned potential followed up only the first round of those starts, and only where that gave a new or lower form. A formation energy has the Fermi level at the conduction edge, counts O from ½O₂ and H from ½H₂ at rest, and has Kumagai and Oba's correction for a charge's images. A level (q/q′) is the Fermi level at which those charges tie. Levels are counted from the same method's conduction edge in the perfect cell, with its atoms at rest, so a negative one is in the gap and a positive one in the band. A site that has no such form, as one that traps nothing, has no value. A random sample of defects was repeated, across some tens of amorphous oxides of In or Sn with various other cations. From each method's conduction edge, 136 levels lay on average 0.53 eV higher in r²SCAN than in the RPA with G₀W₀'s edge, and 0.38 higher in HSE06 (20 and 14% of G₀W₀'s gap). DD-PBE0's and HISS's differed from the RPA's by 2 and 4% of it (root mean squares), though their gaps are 19 and 23% wider. None of those was a one-electron level, or that of a hydroxyl's own search. Shallow forms may ionise in a larger cell. Nothing that this method gives for defects in this film has been checked against measurements. Against six measured amorphous oxides with Sn or Mg, HSE06's gaps were on average 31% too narrow, and HISS's and DD-PBE0's 12 and 15% off (root mean squares). What follows is of the same method in oxides of In, Ga and Zn alone. We found no measured thermodynamic level or formation energy of this defect in an amorphous film, so those and their trends with composition are unchecked. In crystalline ZnO, r²SCAN makes H on an O site a shallow donor, as is observed. Five of hydrogen's harmonic wavenumbers in crystalline ZnO and In₂O₃ were 5.3% from measured ones in r²SCAN (root mean square, with the stretches' anharmonicity taken out), which just misses our bar of 5%. This defect's two were 8% low and 5% high. HSE06's gap of amorphous InGaZnO₄ is 21% under measured ones, and DD-PBE0's and HISS's are 8 to 9% over."], "members": [{"member": "cell 3, site 87 (In4)", "r²SCAN": -0.86, "HSE06": -0.71, "DD-PBE0": -0.42, "HISS": -0.61, "HSE06, relaxed": -0.66}, {"member": "cell 4, site 125 (In3Sc)", "r²SCAN": -1.28, "HSE06": -1.09, "DD-PBE0": -0.81, "HISS": -1.01, "HSE06, relaxed": -1.06}, {"member": "cell 6, site 117 (In3Sc)", "r²SCAN": -1.15, "HSE06": -0.93, "DD-PBE0": -0.65, "HISS": -0.79, "HSE06, relaxed": -0.9}], "agreement": {"margin": 0.05, "all methods": {"on_each_member's_sign": {"agree": 3, "disagree": 0}, "on_each_pair's_order": {"agree": 3, "disagree": 0}}, "HSE06 against r²SCAN": {"on_each_member's_sign": {"agree": 3, "disagree": 0}, "on_each_pair's_order": {"agree": 3, "disagree": 0}, "mean_difference": 0.187, "mean_absolute_difference_as_percent_of_the_mean_size": 17.0, "mean_absolute_difference_in_changes_between_members_as_percent_of_their_mean_size": 16.7}, "DD-PBE0 against r²SCAN": {"on_each_member's_sign": {"agree": 3, "disagree": 0}, "on_each_pair's_order": {"agree": 3, "disagree": 0}, "mean_difference": 0.47, "mean_absolute_difference_as_percent_of_the_mean_size": 42.9, "mean_absolute_difference_in_changes_between_members_as_percent_of_their_mean_size": 14.3}, "HISS against r²SCAN": {"on_each_member's_sign": {"agree": 3, "disagree": 0}, "on_each_pair's_order": {"agree": 3, "disagree": 0}, "mean_difference": 0.293, "mean_absolute_difference_as_percent_of_the_mean_size": 26.7, "mean_absolute_difference_in_changes_between_members_as_percent_of_their_mean_size": 26.2}, "HSE06, relaxed against r²SCAN": {"on_each_member's_sign": {"agree": 3, "disagree": 0}, "on_each_pair's_order": {"agree": 3, "disagree": 0}, "mean_difference": 0.223, "mean_absolute_difference_as_percent_of_the_mean_size": 20.4, "mean_absolute_difference_in_changes_between_members_as_percent_of_their_mean_size": 11.9}}}, {"quantity": "the energy of filling the same site's vacancy from H₂, from charge +2 to +1, for each H and with electrons at the conduction edge, in eV", "methods_and_checks": ["Plane-wave PAW DFT, in periodic amorphous cells of 52 to 72 metal atoms that a learned potential quenched and r²SCAN relaxed. r²SCAN found the structures, and the hybrids are single points there. DD-PBE0 has 1/ε∞ of exact exchange, and HISS is a double range-separated hybrid. \"HSE06, relaxed\" is no single point, but has each structure converged again in HSE06. At each charge DFT relaxed starting structures about the site, and for a full shell that stayed there a learned potential proposed more. The lowest form at the site was taken, which needn't be the lowest in the cell. Where hops were searched, it then settled, step by step, into any lower minimum that it reaches with its electrons kept, either over less than 0.2 eV or, if that minimum is no hop away, by a way no higher than its lowest hop. Values are for the settled form unless they say otherwise. Only forms with the H on metal were searched, and a hydroxyl beside trapped electrons may lie lower, as one did by 1.1 eV in r²SCAN in a cell of amorphous SnO₂. Further electrons count as the defect's if a metal within 4.2 Å of the H has a good share of them, so their trap may be a new bond beside it. Some starts at −1 moved metals, an O or the H by 1 to 3 Å to make room for one, and how fast such a form arises is unknown. The learned potential followed up only the first round of those starts, and only where that gave a new or lower form. A formation energy has the Fermi level at the conduction edge, counts O from ½O₂ and H from ½H₂ at rest, and has Kumagai and Oba's correction for a charge's images. A level (q/q′) is the Fermi level at which those charges tie. Levels are counted from the same method's conduction edge in the perfect cell, with its atoms at rest, so a negative one is in the gap and a positive one in the band. A site that has no such form, as one that traps nothing, has no value. A random sample of defects was repeated, across some tens of amorphous oxides of In or Sn with various other cations. From each method's conduction edge, 136 levels lay on average 0.53 eV higher in r²SCAN than in the RPA with G₀W₀'s edge, and 0.38 higher in HSE06 (20 and 14% of G₀W₀'s gap). DD-PBE0's and HISS's differed from the RPA's by 2 and 4% of it (root mean squares), though their gaps are 19 and 23% wider. None of those was a one-electron level, or that of a hydroxyl's own search. Shallow forms may ionise in a larger cell. Nothing that this method gives for defects in this film has been checked against measurements. Against six measured amorphous oxides with Sn or Mg, HSE06's gaps were on average 31% too narrow, and HISS's and DD-PBE0's 12 and 15% off (root mean squares). What follows is of the same method in oxides of In, Ga and Zn alone. We found no measured thermodynamic level or formation energy of this defect in an amorphous film, so those and their trends with composition are unchecked. In crystalline ZnO, r²SCAN makes H on an O site a shallow donor, as is observed. Five of hydrogen's harmonic wavenumbers in crystalline ZnO and In₂O₃ were 5.3% from measured ones in r²SCAN (root mean square, with the stretches' anharmonicity taken out), which just misses our bar of 5%. This defect's two were 8% low and 5% high. HSE06's gap of amorphous InGaZnO₄ is 21% under measured ones, and DD-PBE0's and HISS's are 8 to 9% over."], "members": [{"member": "cell 3, site 87 (In4)", "r²SCAN": 0.3, "HSE06": 0.23, "DD-PBE0": -0.08, "HISS": -0.11, "HSE06, relaxed": 0.21}, {"member": "cell 4, site 125 (In3Sc)", "r²SCAN": 0.06, "HSE06": -0.12, "DD-PBE0": -0.42, "HISS": -0.61, "HSE06, relaxed": -0.14}, {"member": "cell 5, site 82 (In2Sc2)", "r²SCAN": 1.04, "HSE06": 0.93, "DD-PBE0": 0.63, "HISS": 0.53, "HSE06, relaxed": 0.95}], "agreement": {"margin": 0.05, "all methods": {"on_each_member's_sign": {"agree": 1, "disagree": 2}, "on_each_pair's_order": {"agree": 3, "disagree": 0}}, "HSE06 against r²SCAN": {"on_each_member's_sign": {"agree": 2, "disagree": 1}, "on_each_pair's_order": {"agree": 3, "disagree": 0}, "mean_difference": -0.12, "mean_absolute_difference_as_percent_of_the_mean_size": 25.7, "mean_absolute_difference_in_changes_between_members_as_percent_of_their_mean_size": 11.2}, "DD-PBE0 against r²SCAN": {"on_each_member's_sign": {"agree": 1, "disagree": 2}, "on_each_pair's_order": {"agree": 3, "disagree": 0}, "mean_difference": -0.423, "mean_absolute_difference_as_percent_of_the_mean_size": 90.7, "mean_absolute_difference_in_changes_between_members_as_percent_of_their_mean_size": 10.2}, "HISS against r²SCAN": {"on_each_member's_sign": {"agree": 1, "disagree": 2}, "on_each_pair's_order": {"agree": 3, "disagree": 0}, "mean_difference": -0.53, "mean_absolute_difference_as_percent_of_the_mean_size": 113.6, "mean_absolute_difference_in_changes_between_members_as_percent_of_their_mean_size": 26.5}, "HSE06, relaxed against r²SCAN": {"on_each_member's_sign": {"agree": 2, "disagree": 1}, "on_each_pair's_order": {"agree": 3, "disagree": 0}, "mean_difference": -0.127, "mean_absolute_difference_as_percent_of_the_mean_size": 27.1, "mean_absolute_difference_in_changes_between_members_as_percent_of_their_mean_size": 11.2}}}, {"quantity": "the barrier of the lowest hop found at charge +1 (H moves among the metals), in eV", "methods_and_checks": ["Plane-wave PAW DFT, in periodic amorphous cells of 52 to 72 metal atoms that a learned potential quenched and r²SCAN relaxed. r²SCAN found the structures, and the hybrids are single points there. DD-PBE0 has 1/ε∞ of exact exchange, and HISS is a double range-separated hybrid. \"HSE06, relaxed\" is no single point, but has each structure converged again in HSE06. At each charge DFT relaxed starting structures about the site, and for a full shell that stayed there a learned potential proposed more. The lowest form at the site was taken, which needn't be the lowest in the cell. Where hops were searched, it then settled, step by step, into any lower minimum that it reaches with its electrons kept, either over less than 0.2 eV or, if that minimum is no hop away, by a way no higher than its lowest hop. Values are for the settled form unless they say otherwise. Only forms with the H on metal were searched, and a hydroxyl beside trapped electrons may lie lower, as one did by 1.1 eV in r²SCAN in a cell of amorphous SnO₂. Further electrons count as the defect's if a metal within 4.2 Å of the H has a good share of them, so their trap may be a new bond beside it. Some starts at −1 moved metals, an O or the H by 1 to 3 Å to make room for one, and how fast such a form arises is unknown. The learned potential followed up only the first round of those starts, and only where that gave a new or lower form. A hop moves an O or H by over 1.5 Å to another site, or changes what an H is bonded to. It keeps any trapped electrons at every minimum and saddle on its way, and in r²SCAN has a barrier back of at least 0.15 eV. Its barrier is r²SCAN's highest saddle over the start, with no zero-point energy or correction for images. Where it has several, those within 0.1 eV of that one were tested too, and some lower ones, as where its prefactor is large. Its rate adds the waiting time over any of them that lengthens the wait by a quarter or more in some method. An untested one may still be the slowest. A rate is along that one way, and counts no time in any minimum but the start. A hop's end may fall further. A single hop may be undone, so these aren't the activation energies of diffusion. A hop is a site's lowest of its sort in r²SCAN, even where the defect would sooner ionise. A site has no value where none of that sort was converged, and may have none where its search suggests a lower one, so those that have one needn't be typical. Nor has it one in a method in which the hop is shallow, with a filled level at its start or a counted saddle over the conduction edge or within 0.3 eV of it. A random sample of defects was repeated, across some tens of amorphous oxides of In or Sn with various other cations. Against the RPA at the same structures, 227 barriers differed by 14% of their mean in r²SCAN, 8% in HSE06, 7% in DD-PBE0 and 18% in HISS (root mean squares). On average r²SCAN's were 7% lower, and HISS's 7% higher. The following tests are of the same methods in amorphous In–Ga–Zn oxides, and not in this film. Converged again in cells eight times as large, in r²SCAN at the lower cutoff, 61 barriers moved by 0.10 eV (root mean square; 12% of their mean), and most where the defect rearranges the film widely. Nine more had saddles whose filled level lay over r²SCAN's conduction edge or within 0.3 eV of it, and at least four of those ionised. Even with their electrons kept at the defect, the nine fell by 25% on average (17% in HSE06 at those structures), and two by over 75%. Nothing that this method gives for defects in this film has been checked against measurements. Against six measured amorphous oxides with Sn or Mg, HSE06's gaps were on average 31% too narrow, and HISS's and DD-PBE0's 12 and 15% off (root mean squares). What follows is of the same method in oxides of In, Ga and Zn alone. We found no measured barrier or rate that is known to be this defect's, so these values are unchecked. Models of films' anneals and transistors' drift that were built on like calculations have missed their tests against measurements."], "members": [{"member": "cell 3, site 87 (In4)", "note": "In r²SCAN it would probably ionise first.", "r²SCAN": 1.41, "HSE06": 1.28, "DD-PBE0": 1.28, "HISS": 1.22, "HSE06, relaxed": 1.26}, {"member": "cell 5, site 82 (In2Sc2)", "r²SCAN": 1.1, "HSE06": 0.99, "DD-PBE0": 0.99, "HISS": 1.01, "HSE06, relaxed": 0.98}, {"member": "cell 6, site 117 (In3Sc)", "r²SCAN": 0.71, "HSE06": 0.62, "DD-PBE0": 0.62, "HISS": 0.59, "HSE06, relaxed": 0.61}], "agreement": {"margin": 0.05, "all methods": {"on_each_member's_sign": {"agree": 3, "disagree": 0}, "on_each_pair's_order": {"agree": 3, "disagree": 0}}, "HSE06 against r²SCAN": {"on_each_member's_sign": {"agree": 3, "disagree": 0}, "on_each_pair's_order": {"agree": 3, "disagree": 0}, "mean_difference": -0.11, "mean_absolute_difference_as_percent_of_the_mean_size": 10.2, "mean_absolute_difference_in_changes_between_members_as_percent_of_their_mean_size": 5.7}, "DD-PBE0 against r²SCAN": {"on_each_member's_sign": {"agree": 3, "disagree": 0}, "on_each_pair's_order": {"agree": 3, "disagree": 0}, "mean_difference": -0.11, "mean_absolute_difference_as_percent_of_the_mean_size": 10.2, "mean_absolute_difference_in_changes_between_members_as_percent_of_their_mean_size": 5.7}, "HISS against r²SCAN": {"on_each_member's_sign": {"agree": 3, "disagree": 0}, "on_each_pair's_order": {"agree": 3, "disagree": 0}, "mean_difference": -0.133, "mean_absolute_difference_as_percent_of_the_mean_size": 12.4, "mean_absolute_difference_in_changes_between_members_as_percent_of_their_mean_size": 14.3}, "HSE06, relaxed against r²SCAN": {"on_each_member's_sign": {"agree": 3, "disagree": 0}, "on_each_pair's_order": {"agree": 3, "disagree": 0}, "mean_difference": -0.123, "mean_absolute_difference_as_percent_of_the_mean_size": 11.5, "mean_absolute_difference_in_changes_between_members_as_percent_of_their_mean_size": 7.1}}}]}